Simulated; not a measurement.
{"formula": "Ag2GaAlTe4", "space_group": "I-4", "property": "point defect", "of": {"defect": "Mg on Ga's site"}, "method": {"name": "HSE06 supercell at one k-point, with the atoms held where r²SCAN+rVV10 left them after a search in PBEsol, and corrected for its size", "program": "VASP 6.6.1, with our DFT code for the band gap and the permittivities, and pydefect 0.10.1 for the correction", "known_error": "Only two deep acceptors' levels were checked, which were 0.06 and 0.13 eV deeper than measured."}, "notes": ["Charges from +1 to −1 were calculated, in a supercell of 48 atoms whose images lie 11.7 Å apart. There, at one mean-value k-point, away from Γ, VASP relaxed six defect structures with PBEsol, and then, with r²SCAN+rVV10, the best at each charge that the defect held. A relaxation stops, often at its first step in the second functional, once it is predicted to gain under 4 meV more in the first or 8 meV in the second, and that gain is counted. One that runs out of steps may have up to 50 meV left. The size correction (after Kumagai and Oba) uses a static permittivity of 10.6 to 10.8 by axis.", "Only the nearest neighbours are listed, so longer bonds may be left out.", "A shallow level's depth isn't the hybrid's own, since the model takes its mass and permittivity from the study in r²SCAN.", "The remaining notes are on the crystal's structure and ground state.", "r²SCAN+rVV10 puts Cu's and Ag's filled d levels too high, so such a compound's gap is typically 0.6 to 1.1 eV too narrow, and can close.", "With spin–orbit coupling a gap in r²SCAN+rVV10 is usually too narrow, so it needn't be nearer the real one than the gap without."], "structure": {"cell": {"a": 6.339, "c": 12.021}, "sites": [["Ag", "2a", 0, 0, 0], ["Ag", "2c", 0, 0.5, 0.25], ["Ga", "2b", 0, 0, 0.5], ["Al", "2d", 0, 0.5, 0.75], ["Te", "8g", 0.2305, 0.25, 0.6254]], "relaxed_in": "r²SCAN+rVV10", "starting_structure": "a calculated one from the Open Quantum Materials Database"}, "values": {"host_band_gap_eV": 1.64, "stable_charges": [0, -1], "transition_levels": [{"charges": "0/-1", "above_valence_band_eV": 0.05, "below_conduction_band_eV": 1.59, "kind": "shallow acceptor"}]}, "ground_state": {"method": "r²SCAN+rVV10", "program": "our DFT code", "energy_above_hull_meV_per_atom": 1, "magnetic_order": "none"}, "notes_on_the_results": {"notes": ["VASP then ran HSE06 on two of the defect's structures and on the perfect cell, with the atoms held. Those are the states that were stable in r²SCAN or might become so, and the hybrid hasn't tested any other charge. The valence-band top is the perfect cell's highest level, moved by r²SCAN's step from its k-point to the true top, and the gap of 1.6 eV is HSE06's by our DFT code. These values leave out spin–orbit coupling, which narrows the ground state's gap by 0.17 eV.", "As the Fermi level rises through the gap, the defect's charge goes from 0 to −1. (0/−1) is shallow: no deeper state of its hole was found, and a hydrogen-like model with a calculated band mass of 0.39 free-electron masses binds it by roughly 0.048 eV. No positive state was found to be stable in the gap.", "Counting from the valence-band top, the study from r²SCAN+rVV10's energies, in the same gap, has (0/−1) shallow, about 0.048 eV from the valence-band top by a hydrogen-like model.", "At a charge of −1, it has 4 Te at 2.73 Å, where Ga had 4 Te at 2.63 Å."]}, "run_times": {"this_property": ["Our DFT code, r²SCAN single point, 2 runs (8 atoms): 11 s (36 k-points) and 14 s (144 k-points) on 4 vCPUs.", "Our DFT code, r²SCAN single point with band energies, 3 runs (8 atoms): from 9 s (75 k-points, bands at 4 k-points) to 19 s (36 k-points, bands at 62 k-points) on 4 vCPUs (AMD EPYC), summing to 39 s.", "Our DFT code, HSE06 single point with band energies (8 atoms, 75 k-points, bands at 4 k-points): 2.1 min on 16 vCPUs (AMD EPYC).", "Our DFT code, r²SCAN DFPT Γ-point phonons, permittivity and Born charges with their ground state (8 atoms, 5×5×5 k-mesh, 7×7×7 k-mesh for the density and further k-points of its own for the field's response): 86 s on 16 vCPUs (AMD EPYC).", "pydefect, finite-size charge corrections, 6 runs: 2 s each on 4 vCPUs, summing to 12 s.", "Its runs, timed or not, include those on the perfect crystal, and the semilocal search for the defect's structures."]}}